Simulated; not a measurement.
{"formula": "SrTe", "space_group": "Fm-3m", "property": "relaxed structure and ground state", "method": {"name": "r²SCAN", "program": "dft", "spin_orbit_shift_from": {"band gap": "r²SCAN+SOC", "formation energy": "r²SCAN+SOC"}, "in_general": "The crystal is relaxed with density functional theory in a plane-wave PAW code, using r²SCAN, a meta-GGA functional, with spin. DFT starts from a learned potential's guess (PET-MAD or PET-OMat) where that lies near the starting structure, and from the starting structure too where the guess goes far. A few collinear magnetic orders are tried wherever a moment survives, and the relaxation keeps the starting symmetry unless such an order lowers it. All this is at 0 K, for perfectly ordered crystals, without zero-point energy, spin–orbit coupling, a Hubbard U or long-range dispersion forces."}, "values": {"volume_Å3_per_atom": 37.7, "density_g_per_cm3": 4.74, "formation_energy_eV_per_atom": -2.041, "cohesive_energy_eV_per_atom": 4.07, "band_gap_eV": 2.17, "least_direct_gap_eV": 2.91, "formation_energy_with_spin_orbit_eV_per_atom": -2.032, "band_gap_with_spin_orbit_eV": 1.9, "magnetic_order": "none"}, "structure": {"cell": {"a": 6.706}, "sites": [["Sr", "4a", 0, 0, 0], ["Te", "4b", 0.5, 0.5, 0.5]], "relaxed_in": "r²SCAN", "starting_structure": "a calculated one from the Materials Project", "before_relaxation": {"space_group": "Fm-3m", "cell": {"a": 6.712}, "sites": [["Sr", "4a", 0, 0, 0], ["Te", "4b", 0.5, 0.5, 0.5]]}}, "notes_on_the_results": {"notes": ["Relaxed SrTe: space group Fm-3m, 2 atoms in the primitive cell, 37.70 Å³ per atom, 4.74 g/cm³", "Neighbours: Sr has 6 Te at 3.35 Å [SrTe₆ octahedron]. Te has 6 Sr at 3.35 Å.", "Formation energy: −2.041 eV per atom, from fcc Sr (space group Fm-3m, ferromagnetic in r²SCAN, unlike the real metal; the moments lower it by about 8 meV per atom) and trigonal Te (space group P3_121).", "Magnetism: no moments survive from a start with parallel spins.", "Band gap (r²SCAN): 2.17 eV, indirect, from Γ to X. The least direct gap is 2.91 eV, at X.", "Band gap in r²SCAN, with spin–orbit coupling: 1.90 eV, against 2.17 eV without it. With it the least direct gap is 2.67 eV.", "In r²SCAN the coupling raises the formation energy by 0.009 eV per atom, to −2.032."]}, "run_times": {"this_calculation": ["r²SCAN single point, 2 runs (2 atoms, 5×5×5 k-mesh): 2 s and 3 s (spin-polarised) on 4 vCPUs.", "r²SCAN relaxation, 2 runs (2 atoms): 4 s (5×5×5 k-mesh, 4 steps) and 5 s (8×8×8 k-mesh, 3 steps) on 4 vCPUs.", "r²SCAN single point with band energies, 3 runs (2 atoms, 5×5×5 k-mesh): from 1 s (bands at 12 k-points) to 4 s (bands at 47 k-points) on 4 vCPUs, summing to 8 s.", "r²SCAN+SOC single point with band energies, 2 runs (2 atoms, 5×5×5 k-mesh): 6 s (bands at 9 k-points) and 11 s (with a search for the band edges over many further k-points) on 4 vCPUs.", "Together these used 2.6 vCPU-minutes."]}}